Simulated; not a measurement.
{"formula": "Cu2MgIn2S5", "space_group": "Cm", "property": "Seebeck coefficient against doping and temperature", "of": {"carriers": "holes"}, "method": {"name": "Boltzmann equation at a constant relaxation time, on HSE06's bands with spin–orbit coupling, as our own script fitted them to its levels and r²SCAN's", "program": "The DFT code and BoltzTraP2 26.3.1", "known_error": "In our tests on 16 doped crystals with gaps under 1 eV in r²SCAN, it missed 66 measured coefficients by 20 μV/K in the median, and nine in ten by under 70."}, "notes": ["BoltzTraP2 interpolated the bands from 287 k-points that symmetry leaves distinct, and misses further points near the edges by about 1 meV.", "Each mass is that of one parabolic band with as many holes and the same conductivity or Seebeck coefficient.", "While one sign of carrier conducts, the coefficient depends on how the relaxation time changes with energy, and not on its length. The second set of values has scattering in proportion to the density of states, which in doped crystals missed measurements by more, nearly always falling short, and sometimes had the wrong sign.", "The highest power factor is sought among the dopings of 10¹⁷ to 10²¹ per cm³ that give the coefficient the carriers' own sign, and leave the Fermi level within 0.5 eV of the gap.", "Doping only moves the Fermi level in the static crystal's bands, which is crude at 10²¹ per cm³. Phonon drag and polarons are left out, and whether the crystal can be so doped or so heated isn't calculated.", "The remaining notes are on the crystal's structure and ground state.", "r²SCAN puts Cu's and Ag's filled d levels too high, so such a compound's gap is typically 0.6 to 1.1 eV too narrow, and can close."], "caution": "Some of these results are doubtful; see the notes after them.", "values": {"net_doping_per_cm3": [1e+18, 1e+19, 1e+20, 1e+21], "seebeck_coefficient_microvolt_per_K": {"300 K": [533, 335, 141, 36], "600 K": [602, 404, 209, 73], "900 K": [654, 458, 264, 111]}, "seebeck_coefficient_with_scattering_by_density_of_states_microvolt_per_K": {"300 K": [513, 315, 122, -12], "600 K": [570, 372, 174, 5], "900 K": [568, 409, 211, 33]}, "seebeck_coefficient_by_axis_microvolt_per_K": {"best conducting": {"300 K": [533, 335, 141, 33], "600 K": [601, 402, 207, 67], "900 K": [652, 455, 260, 104]}, "second": {"300 K": [533, 335, 142, 35], "600 K": [604, 406, 211, 71], "900 K": [651, 459, 264, 106]}, "third": {"300 K": [514, 319, 162, 196], "600 K": [856, 660, 478, 240], "900 K": [835, 705, 502, 257]}}, "conductivity_over_relaxation_time_1e18_per_ohm_m_s": {"300 K": [0.037, 0.37, 3.5, 20], "600 K": [0.031, 0.31, 2.9, 19], "900 K": [0.025, 0.25, 2.4, 17]}, "conductivity_over_relaxation_time_by_axis_1e18_per_ohm_m_s": {"best conducting": {"300 K": [0.094, 0.93, 8.8, 48], "600 K": [0.077, 0.77, 7.3, 46], "900 K": [0.063, 0.63, 6.0, 42]}, "second": {"300 K": [0.017, 0.17, 1.6, 9.7], "600 K": [0.015, 0.14, 1.4, 9.1], "900 K": [0.012, 0.12, 1.1, 8.3]}, "third": {"300 K": [0.00017, 0.0016, 0.013, 0.95], "600 K": [0.00033, 0.0033, 0.038, 1.6], "900 K": [0.00097, 0.0094, 0.1, 2.2]}}, "undoped_seebeck_coefficient_microvolt_per_K": {"900 K": -467}, "undoped_seebeck_coefficient_with_scattering_by_density_of_states_microvolt_per_K": {"900 K": -696}, "undoped_seebeck_coefficient_by_axis_microvolt_per_K": {"best conducting": {"900 K": -188}, "second": {"900 K": -622}, "third": {"900 K": -755}}, "undoped_conductivity_over_relaxation_time_1e18_per_ohm_m_s": {"900 K": 0.0025}, "undoped_conductivity_over_relaxation_time_by_axis_1e18_per_ohm_m_s": {"best conducting": {"900 K": 0.0033}, "second": {"900 K": 0.0023}, "third": {"900 K": 0.0019}}, "undoped_carriers_of_each_sign_per_cm3": {"900 K": 1.7e+16}, "fermi_level_below_the_valence_band_top_eV": {"300 K": [-0.11, -0.05, 0.03, 0.24], "600 K": [-0.26, -0.14, -0.01, 0.22], "900 K": [-0.43, -0.26, -0.07, 0.19]}, "conductivity_mass_in_electron_masses": {"300 K": [0.76, 0.77, 0.81, 1.4], "600 K": [0.92, 0.92, 0.97, 1.5], "900 K": [1.1, 1.1, 1.2, 1.6]}, "seebeck_mass_in_electron_masses": {"300 K": [1.4, 1.3, 1.2, 1.2], "600 K": [1.2, 1.2, 1.1, 1.3], "900 K": [1.2, 1.2, 1.2, 1.4]}, "highest_power_factor_over_relaxation_time_1e10_W_per_m_K2_s": {"300 K": 7.1, "600 K": 13, "900 K": 22}, "doping_at_that_power_factor_per_cm3": {"300 K": 7e+19, "600 K": 2e+20, "900 K": 5e+20}, "seebeck_coefficient_at_that_power_factor_microvolt_per_K": {"300 K": 172, "600 K": 173, "900 K": 151}, "gap_of_these_bands_eV": 1.26}, "structure": {"cell": {"a": 20.493, "b": 3.955, "c": 5.513, "beta": 105.53}, "sites": [["Cu", "2a", 0, 0, 0], ["Cu", "2a", 0.1956, 0, 0.1993], ["Mg", "2a", 0.4039, 0, 0.4137], ["In", "2a", 0.596, 0, 0.6058], ["In", "2a", 0.7974, 0, 0.8161], ["S", "2a", 0.0983, 0, 0.3319], ["S", "2a", 0.2946, 0, 0.5332], ["S", "2a", 0.4984, 0, 0.7833], ["S", "2a", 0.6975, 0, 0.9841], ["S", "2a", 0.904, 0, 0.1547]], "relaxed_in": "r²SCAN", "starting_structure": "a calculated one, made by putting other elements into a structure from the Materials Project or the Crystallography Open Database and relaxing it with the learned potential PET-OMat"}, "ground_state": {"method": "r²SCAN", "program": "dft", "energy_above_hull_meV_per_atom": 23, "magnetic_order": "none"}, "notes_on_the_results": {"notes": ["The bands are r²SCAN's, corrected by a fit to HSE06's own levels at 48 k-points. Near the edges the fit misses a point that is left out of it by about 4 meV, on average.", "The bands have a gap of 1.26 eV, against a gap of 0.41 eV in r²SCAN with spin–orbit coupling.", "Within 0.3 eV of their top, the valence bands have maxima at the zone-boundary point k = (1, 0, 0) (one valley) and at Γ (one valley, 0.21 eV lower). Here k is in the reciprocal axes of the conventional cell. Near the valence band's top the fit misses one of HSE06's own levels by 29 meV, so a valley there may be only the fit's, and the holes' masses and coefficients may be well off. Valleys with a barrier of under 15 meV between them count as one.", "At 900 K and light doping, the undoped crystal's own electrons and holes shrink the second set's values, which then hang on the gap.", "The undoped values hang on the gap, and the coefficient above all on the assumption that electrons and holes have the same relaxation time. At 900 K they hold only for a perfect crystal, since a real one's defects can outnumber so few carriers. At 300 and 600 K the gap is too wide for the sums to give them.", "The values without an axis are for grains of all orientations side by side. In so low a symmetry the axes are the conductivity's principal ones, which are found anew at each doping and temperature. It can conduct under 5% as well along the third as it does at best, so the coefficient there is of little use, and a few carriers of the other sign can set it."]}, "run_times": {"this_property": ["r²SCAN+SOC single point with band energies, 7 runs (10 atoms, 100 k-points): from 18 s (bands at 8 k-points) to 53 s (bands at 111 k-points) on 16 vCPUs (AMD EPYC), summing to 4.2 min.", "Gaussian-process model of a hybrid's correction to the bands, 3 runs: 2 to 3 s each on 4 vCPUs (Intel Xeon), summing to 8 s.", "HSE06+SOC single point with band energies, 2 runs (10 atoms, 15 k-points, light settings): 3.9 min (bands at 23 k-points) and 4.0 min (bands at 19 k-points) on 16 vCPUs (AMD EPYC).", "BoltzTraP2, band interpolation and Boltzmann transport (10 atoms, 12 bands, 287 irreducible k-points): 19 s on 4 vCPUs (Intel Xeon).", "BoltzTraP2, band interpolation and search for valleys (10 atoms, 12 bands, 287 irreducible k-points): 16 s on 4 vCPUs (Intel Xeon).", "Together these used 3.3 vCPU-hours."]}}